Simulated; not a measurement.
{"formula": "NiPd4Zn", "space_group": "P4/mmm", "property": "magnetic ground state among collinear orders", "method": {"name": "r²SCAN", "program": "dft", "known_error": "On metals of V to Ni other than oxides and halides in our tests, it told rightly whether a magnet has a net moment or is an antiferromagnet in 82 of 96, made strong magnets' net moments 14% too large on average, and gave moments to 13 of 22 that have no magnetic order. Its competing phases and elements may have used any of our builds. Put on one zero, their energies agreed within 0.13 meV per atom in nine of ten, but about one magnetic run in fifty ended in another state."}, "notes": ["The moments are spins alone, and a site's is that within a sphere whose radius is about 0.4 of its atom's shortest bond.", "A label such as Pd1 counts that element's sites, in the structure's order.", "Plain r²SCAN's moments in the antiferromagnetic metals that we tested were about right where the measured ones are large, but 1 to 2 μB too high where those are about 2 μB or less. Plain r²SCAN also gives moments, small or large, to many metals that have no magnetic order."], "caution": "Some of these results are doubtful; see the notes after them.", "values": {"magnetic_order": "antiferromagnetic", "kind_of_order_is_decided_in_this_method": false, "net_moment_μB_per_formula_unit": 0.0, "site_moments_μB": {"Ni": [1.12, -1.12], "Pd1": [0.04, -0.04], "Pd2": [0.26, -0.26]}, "list_of_orders": [{"order": "parallel spins", "energy_meV_per_magnetic_atom": 0}, {"order": "the ground state's order (spins opposed in none of the Ni–Ni pairs at 2.82 Å and all at 10.48 Å)", "energy_meV_per_magnetic_atom": 10.5}, {"order": "spins opposed in 1/4 of the Ni–Ni pairs at 2.82 Å and none at 10.48 Å", "energy_meV_per_magnetic_atom": 69}, {"order": "spins opposed in 1/4 of the Ni–Ni pairs at 2.82 Å and all at 10.48 Å", "energy_meV_per_magnetic_atom": 72}, {"order": "spins opposed in all of the Ni–Ni pairs at 2.82 Å and none at 10.48 Å", "energy_meV_per_magnetic_atom": 98}]}, "structure": {"cell": {"a": 2.825, "c": 10.477}, "sites": [["Ni", "1a", 0, 0, 0], ["Pd", "2g", 0, 0, 0.342], ["Pd", "2h", 0.5, 0.5, 0.1536], ["Zn", "1d", 0.5, 0.5, 0.5]], "relaxed_in": "r²SCAN", "starting_structure": "a calculated one from the Alexandria database"}, "ground_state": {"method": "r²SCAN", "program": "dft", "energy_above_hull_meV_per_atom": 16}, "notes_on_the_results": {"notes": ["By their coarse meshes of k-points, the list's energies can be several meV off.", "The magnetic order is undecided, since the lowest states are too close to rank with confidence. One of them has a net moment of 1.6 μB per formula unit, and the values are for another. Spins are parallel out to 10.19 Å, and opposed in all of the Ni–Ni pairs at 10.48 Å and in all at 10.85 Å. The spins form alternating (001) layers, 10.5 Å apart.", "This is the lowest state found from ten collinear starts. The list's distances and energies, per Ni, are from rougher runs with fewer k-points, on the structure relaxed from parallel spins. With the full k-points, and relaxed only where that promised a gain, this state lies 0.6 meV per Ni below parallel spins. Relaxing this order promised next to no gain, so its structure is the one to which the parallel start relaxed. The list leaves out further states, from +90 up."]}}